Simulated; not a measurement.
{"formula": "TiO2", "space_group": "P4_2/mnm", "property": "vacancy", "of": {"defect": "O vacancy", "charge": 0}, "method": {"name": "r²SCAN supercell, relaxed in a fixed cell", "program": "dft", "known_error": "In 25 pure metals the vacancy's energy was 0.3 eV from the measured one on average and up to 1.1 eV off, and O's in twelve oxides 0.8 eV and up to 1.9; no alloy or metallic compound was checked, and of magnetic compounds only two oxides, whose O vacancies were 0.3 and 0.9 eV too high."}, "notes": ["It is in a supercell of 96 atoms that repeats every 10.9 Å.", "In the compound the chemical potential of O is at most its element's, and wherever it is lower, the vacancy costs less by as much.", "This functional tends to spread electrons that may really be localised, with a distortion and a deep level, and no starting structure was made to localise one.", "Only the neutral defect was calculated, though in a crystal with a gap a charged one may cost less.", "The remaining notes are on the crystal's structure and ground state.", "A real form can lie above another if it is made at high pressure or temperature. DFT can also misrank two forms, as r²SCAN puts rutile above anatase, and hcp Co above bcc.", "The gap in r²SCAN is typically 20 to 30% too narrow, by our tests."], "caution": "Some of these results are doubtful; see the notes after them.", "values": {"formation_energy_with_its_atom_put_in_its_element_eV": 5.05, "the_same_with_no_atom_moved_eV": 6.22, "element_as": "O₂ molecules", "change_of_net_moment_muB": null}, "structure": {"cell": {"a": 4.597, "c": 2.953}, "sites": [["Ti", "2a", 0, 0, 0], ["O", "4f", 0.3046, 0.3046, 0]], "relaxed_in": "r²SCAN", "starting_structure": "a measured one from the Crystallography Open Database"}, "ground_state": {"method": "r²SCAN", "program": "dft", "energy_above_hull_meV_per_atom": 14, "magnetic_order": "none"}, "notes_on_the_results": {"notes": ["Relaxing moves the nearest atoms: 3 Ti by 0.28 Å outwards on average.", "The crystal's gap in r²SCAN is 2.22 eV, and the vacancy leaves 2.0 electrons in the conduction band or near it. Electrons or holes crowd the band of so small a cell, and an estimate of that, 0.06 eV, has been taken off the energy. Even so, the vacancy's energy can lie 0.5 eV from a lone one's.", "A learned potential (PET-OMat) gave DFT its first guess, and found no other low minimum by pushing the atoms around this vacancy.", "The net moment changed by 1.28 μB, which can't be trusted, since so small a cell shares the vacancy's electrons or holes between the two spins.", "The remaining notes are on the crystal's structure and ground state.", "The crystal lies 14 meV per atom above another structure of this formula, a measured one (COD 7206075) in space group I4_1/amd."]}, "run_times": {"this_property": ["The learned potential PET-OMat, relaxations of a supercell with a vacancy (95 atoms, 1 defect position): 77 s on 16 vCPUs (Intel Xeon).", "r²SCAN relaxation in a fixed cell, 3 runs (2×2×2 k-mesh): from 66 s (96 atoms, 4 steps) to 13 min (95 atoms, spin-polarised, 9 steps) on 16 vCPUs, summing to 16 min.", "r²SCAN single point, 5 runs (95 atoms, spin-polarised): from 83 s (2×2×2 k-mesh) to 5.4 min (3×3×3 k-mesh) on 16 vCPUs, summing to 15 min.", "r²SCAN single point, 2 runs (6 atoms): 3 s (128 k-points) and 6 s (432 k-points) on 4 vCPUs (AMD EPYC).", "Together these used 8.5 vCPU-hours.", "Its runs, timed or not, include those on the perfect crystal, but not any shared ones behind its element's energy."]}}